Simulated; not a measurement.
{"formula": "Pd5Ge", "space_group": "C2/m", "property": "plasma frequency and Fermi velocity", "method": {"name": "r²SCAN", "program": "The DFT code and BoltzTraP2 26.3.1", "known_error": "In our tests on 28 metals, its plasma frequencies missed the measured ones by 13% in the median and were mostly too high, most of all in the magnets Fe and FeSn, at 1.7 and 2.6 times the measured."}, "notes": ["BoltzTraP2 interpolated the bands from 6948 irreducible k-points. The sums over the Fermi surface are at 300 K, without spin–orbit coupling. The plasma frequency is Drude's, unscreened. All electrons are taken to have one mean free path λ, which isn't calculated. Correlations that make electrons heavier are left out."], "values": {"plasma_frequency_eV": 3.57, "rms_fermi_velocity_1e5_m_per_s": 3.78, "resistivity_times_mean_free_path_1e-16_ohm_m2": 16.0, "lowest_plasma_frequency_eV": 3.36, "highest_plasma_frequency_eV": 3.85, "resistivity_times_mean_free_path_along_best_axis_1e-16_ohm_m2": 14.7, "resistivity_times_mean_free_path_along_worst_axis_1e-16_ohm_m2": 17.4}, "structure": {"cell": {"a": 5.536, "b": 7.731, "c": 8.464, "beta": 98.1}, "sites": [["Pd", "4g", 0, 0.1876, 0], ["Pd", "4i", 0.2553, 0, 0.506], ["Pd", "4i", 0.345, 0, 0.8528], ["Pd", "8j", 0.035, 0.2415, 0.6737], ["Ge", "4i", 0.2269, 0, 0.2073]], "relaxed_in": "r²SCAN", "starting_structure": "a calculated one from the Materials Project"}, "ground_state": {"method": "r²SCAN", "program": "dft", "energy_above_hull_meV_per_atom": 0, "magnetic_order": "none"}, "notes_on_the_results": {"notes": ["The plasma frequency is 3.85 eV at 9° from the normal to the ab plane, 3.48 at 9° from a and 3.36 along b, with a root mean square of 3.57.", "The resistivity times λ is 14.7 × 10⁻¹⁶ Ω m² normal to the ab plane, 16.2 along a and 17.4 along b, with a harmonic mean of 16.0."]}, "run_times": {"this_property": ["r²SCAN single point with band energies, 20 runs (12 atoms, 252 k-points): from 12 s (bands at 125 k-points) to 41 s (bands at 772 k-points) on 16 vCPUs, summing to 9.3 min.", "BoltzTraP2, band interpolation and Boltzmann transport, 4 runs (12 atoms, 10 bands): from 5 s (125 irreducible k-points) to 31 s (2,414 irreducible k-points) on 4 vCPUs (AMD EPYC), summing to 50 s.", "BoltzTraP2, band interpolation and Boltzmann transport (12 atoms, 10 bands, 6,948 irreducible k-points): 1.9 min on 32 vCPUs (Intel Xeon).", "Together these used 3.6 vCPU-hours."]}}